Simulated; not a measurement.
{"formula": "Li2V2SeS3", "space_group": "P3m1", "property": "a calculation that gave no result", "of": {"calculation": "magnetocrystalline anisotropy", "settings": {"functional": "r2SCAN", "self-consistent": false}}, "method": {"name": "magnetocrystalline anisotropy, for the crystal as relaxed in r²SCAN", "program": "dft"}, "notes": ["The remaining notes are on the crystal's structure and ground state.", "r²SCAN can choose the wrong magnetic order, or give one to a crystal that really has none."], "caution": "The crystal's structure or ground state is in some doubt; see the notes after the results.", "structure": {"cell": {"a": 3.344, "c": 12.844}, "sites": [["Li", "1a", 0, 0, 0], ["Li", "1a", 0, 0, 0.4896], ["V", "1a", 0, 0, 0.2424], ["V", "1a", 0, 0, 0.7302], ["Se", "1b", "1/3", "2/3", 0.855], ["S", "1b", "1/3", "2/3", 0.618], ["S", "1c", "2/3", "1/3", 0.1282], ["S", "1c", "2/3", "1/3", 0.3559]], "relaxed_in": "r²SCAN", "starting_structure": "a calculated one from the Open Quantum Materials Database"}, "ground_state": {"method": "r²SCAN", "program": "dft", "energy_above_hull_meV_per_atom": 53, "magnetic_order": "antiferromagnetic"}, "notes_on_the_results": {"notes": ["The anisotropy is not settled, since the spins' response to spin–orbit coupling comes out unstable. An unstable response may be the method's fault, or the calculated collinear order may be no minimum.", "The remaining notes are on the crystal's structure and ground state.", "In its magnetic order, a distortion strains the crystal by up to 0.7% and shifts atoms by up to 0.02 Å, which is averaged out in the structure that is given.", "Calculated moments can open a gap as narrow as this crystal's in one that is really a metal, as r²SCAN's do in TaSe₂, though a real gap may also be wider."]}, "run_times": {"this_calculation": ["r²SCAN single point with force-theorem magnetic anisotropy, stopped by an error, 3 runs (16 atoms, 70 k-points, spin-polarised): 72 s to 2.1 min each on 16 vCPUs (Intel Xeon), summing to 5.4 min."]}}